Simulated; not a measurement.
{"formula": "Na4USe5", "space_group": "I4/m", "property": "effective masses", "method": {"name": "r²SCAN+rVV10 without spin–orbit coupling or phonons, as the bare bands' conductivity masses, averaged over each edge's carriers at 300 K", "program": "The DFT code and BoltzTraP2 26.3.1"}, "notes": ["A carrier's mass is the harmonic mean over directions.", "The distance to the next band is the least at one k-point, among the states within 0.1 eV of the edge.", "A density-of-states mass gives the effective density of states at 300 K, and can lie under the conductivity mass where a band isn't parabolic.", "Values are capped at 50 mₑ. A heavier mass is only rough, and the interpolation's noise can make it far too light.", "In reality an actinide's 5f bands are much changed by spin–orbit coupling and by correlation, which are left out, so the figures for any edge that is made of them are only a rough guide.", "Coordinates of k are in the reciprocal axes of the conventional cell.", "The remaining notes are on the crystal's structure and ground state.", "With spin–orbit coupling a gap in r²SCAN+rVV10 is usually too narrow, so it needn't be nearer the real one than the gap without."], "caution": "Some of these results are doubtful; see the notes after them.", "values": {"electron_mass_mₑ": "over 50", "electron_masses_by_direction_mₑ": {"in the ab plane": "over 50", "along c": "over 50"}, "electron_density_of_states_mass_mₑ": 34, "effective_density_of_conduction_states_at_300_K_per_cm3": 5.1e+21, "conduction_bottom_at": "zone-boundary point k = (0.5, 0, 0.5)", "distance_to_the_next_conduction_band_eV": 0.06, "hole_mass_mₑ": 4.2, "hole_masses_by_direction_mₑ": {"in the ab plane": 4.4, "along c": 3.8}, "hole_density_of_states_mass_mₑ": 7.4, "effective_density_of_valence_states_at_300_K_per_cm3": 5.1e+20, "valence_top_at": "near k = (0.05, 0.72, 0)", "distance_to_the_next_valence_band_eV": 0.14}, "structure": {"cell": {"a": 9.263, "c": 5.737}, "sites": [["Na", "8h", 0.197, 0.4037, 0], ["U", "2a", 0, 0, 0], ["Se", "2b", 0, 0, 0.5], ["Se", "8h", 0.0877, 0.7276, 0]], "relaxed_in": "r²SCAN+rVV10", "starting_structure": "a calculated one from the Open Quantum Materials Database"}, "ground_state": {"method": "r²SCAN+rVV10", "program": "dft", "energy_above_hull_meV_per_atom": 52, "magnetic_order": "none"}, "notes_on_the_results": {"notes": ["Electrons, whose edge lies at the zone-boundary point k = (0.5, 0, 0.5): 380 mₑ in the ab plane and 60 along c, with a harmonic mean of 140. Their density-of-states mass, with all bands and valleys, is 34.4 mₑ. At the edge's own wavevector, the next band lies 0.07 eV higher. Among the states within 0.1 eV of the edge, that vertical distance falls to about 0.06 eV.", "The remaining notes are on the crystal's structure and ground state.", "At its size, the gap in r²SCAN+rVV10 is typically 20 to 40% too narrow, by our tests, and can be under half the real one."], "on_the_method": {"known_error": "We have no test on bands as narrow as its electrons' and holes', whose masses depend strongly on the functional, and whose real carriers often hop as small polarons."}}, "run_times": {"this_property": ["r²SCAN+rVV10 single point with band energies, 3 runs (10 atoms, 96 k-points): from 11 s (bands at 1 k-point) to 13 s (bands at 4 k-points) on 4 vCPUs (AMD EPYC), summing to 37 s.", "r²SCAN+rVV10 single point with band energies, 4 runs (10 atoms, 96 k-points): from 9 s (bands at 265 k-points) to 18 s (bands at 320 k-points) on 16 vCPUs (AMD EPYC), summing to 55 s.", "BoltzTraP2, band interpolation and Boltzmann transport (10 atoms, 8 bands, 551 irreducible k-points): 25 s on 4 vCPUs (AMD EPYC).", "Together these used 19 vCPU-minutes."]}}